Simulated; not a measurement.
{"formula": "RbLiWO4", "space_group": "Cc", "property": "refractive index and optical absorption", "method": {"name": "r²SCAN by independent particles, moved to HSE06's gap, without excitons, local fields, phonons or spin–orbit coupling", "program": "dft", "known_error": "In our tests on 54 crystals with direct gaps over 1.2 eV, it missed the refractive index measured below the gap by 3% on average, while Abbe numbers were about a quarter too high, and absorption near the edge was often only half the measured."}, "notes": ["If p, d or f levels of W form a band edge, spin–orbit coupling mixes them, which can brighten a weak or forbidden transition, though not one that parity forbids.", "The onsets share the error of HSE06's gap. In our tests on 35 oxides of early transition metals to which it gave over 4 eV, HSE06's gap was always wider than the measured one, mostly an edge of absorption, by 1.0 eV on average.", "The remaining notes are on the crystal's structure and ground state.", "In a wide-gap oxide of Ti, V, Nb, Ta, Mo or W, the gap in r²SCAN is typically 0 to 15% below the measured edge of absorption, by our tests."], "structure": {"cell": {"a": 9.735, "b": 5.688, "c": 10.055, "beta": 110.97}, "sites": [["Rb", "4a", 0, 0.22, 0], ["Li", "4a", 0.1197, 0.2402, 0.371], ["W", "4a", 0.2446, 0.2498, 0.7469], ["O", "4a", 0.115, 0.0585, 0.7786], ["O", "4a", 0.2023, 0.454, 0.2745], ["O", "4a", 0.2363, 0.2122, 0.5686], ["O", "4a", 0.4253, 0.1842, 0.8664]], "relaxed_in": "r²SCAN", "starting_structure": "a calculated one from the Open Quantum Materials Database"}, "values": {"refractive_index_at_long_wavelengths": 1.67, "electronic_permittivity": 2.79, "refractive_index_at_589_nm": 1.69, "birefringence_at_long_wavelengths": 0.003, "birefringence_at_589_nm": 0.003, "abbe_number": 42, "onset_of_direct_absorption_at_1_per_μm_eV": 6.79, "onset_above_band_gap_eV": 0.33, "onset_of_direct_absorption_at_10_per_μm_eV": 6.85, "direct_absorption_at_589_nm_per_μm": 0, "efficiency_of_an_ideal_solar_cell_0.5_μm_thick_by_direct_absorption_percent": 0.0}, "ground_state": {"method": "r²SCAN", "program": "dft", "energy_above_hull_meV_per_atom": 0, "magnetic_order": "none"}, "notes_on_the_results": {"notes": ["Every transition is moved up by 0.98 eV, which makes the least direct gap 6.49 eV, as in HSE06. The band gap in HSE06 is 6.46 eV, and without phonons nothing is absorbed between the two.", "The transition across r²SCAN's least direct gap, at Γ, is forbidden or nearly so: its Kane energy 2|p|²/m is under 0.01 eV. The first transition at that point whose mean Kane energy is 1 eV or more lies 0.57 eV higher.", "The polarisations' onsets lie close together: their spread, from where one reaches 1 per μm to where all do, is 0.06 eV.", "Up to 13 eV, the mean ε₂, smoothed by 0.1 eV, has peaks of 7.2 at 7.2 eV, 3.8 at 8.7 eV and 5.1 at 10.8 eV."]}, "run_times": {"this_property": ["HSE06 single point with band energies (14 atoms, 24 k-points, bands at 3 k-points): 22 s on 16 vCPUs (Intel Xeon).", "r²SCAN single point with independent-particle optics (14 atoms, 64 k-points, 116 bands, k·p interpolation between the k-points): 2.1 min on 4 vCPUs (Intel Xeon).", "r²SCAN single point with independent-particle optics (14 atoms, 64 k-points, 1 k-point for the optics, 44 empty bands): 30 s on 4 vCPUs (Intel Xeon).", "Together these used 16 vCPU-minutes."]}}